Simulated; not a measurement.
{"formula": "Zn2TeSe", "space_group": "P3m1", "property": "point defect", "of": {"defect": "interstitial H"}, "method": {"name": "HSE06 supercell at one k-point, with the atoms held where r²SCAN+rVV10 left them after a search in PBEsol, and corrected for its size", "program": "VASP 6.6.1, with our DFT code for the band gap and the permittivities, and pydefect 0.10.1 for the correction", "known_error": "Hydrogen's levels were 0.09 eV from measured ones on average in eight semiconductors."}, "notes": ["Charges from +1 to −1 were calculated, in a supercell of 48 atoms whose images lie 10.7 Å apart. There, at one mean-value k-point, away from Γ, VASP relaxed eleven defect structures with PBEsol, and then, with r²SCAN+rVV10, the best at each charge that the defect held. A relaxation stops, often at its first step in the second functional, once it is predicted to gain under 4 meV more in the first or 8 meV in the second, and that gain is counted. One that runs out of steps may have up to 50 meV left. The size correction (after Kumagai and Oba) uses a static permittivity of 9.7 to 10.1 by axis.", "Only its likeliest places were calculated, so a lower one may have been missed. Only the nearest neighbours are listed, so longer bonds may be left out.", "The remaining notes are on the crystal's structure and ground state.", "Without spin–orbit coupling, a narrow gap in r²SCAN+rVV10 of a compound of Sb, Te, Hg or Tl can be too wide as well as too narrow.", "With spin–orbit coupling a gap in r²SCAN+rVV10 is usually too narrow, so it needn't be nearer the real one than the gap without."], "caution": "The crystal's structure or ground state is in some doubt; see the notes after the results.", "structure": {"cell": {"a": 4.139, "c": 6.809}, "sites": [["Zn", "1a", 0, 0, 0], ["Zn", "1b", "1/3", "2/3", 0.4679], ["Te", "1a", 0, 0, 0.613], ["Se", "1b", "1/3", "2/3", 0.1092]], "relaxed_in": "r²SCAN+rVV10", "starting_structure": "a calculated one from the Alexandria database"}, "values": {"host_band_gap_eV": 1.5, "stable_charges": [1, -1], "transition_levels": [{"charges": "+1/-1", "above_valence_band_eV": 0.91, "below_conduction_band_eV": 0.59}]}, "ground_state": {"method": "r²SCAN+rVV10", "program": "our DFT code", "energy_above_hull_meV_per_atom": 36, "magnetic_order": "none"}, "notes_on_the_results": {"notes": ["VASP then ran HSE06 on three of the defect's structures and on the perfect cell, with the atoms held. Those are the states that were stable in r²SCAN or might become so, and the hybrid hasn't tested any other charge. The valence-band top is the perfect cell's highest level, moved by r²SCAN's step from its k-point to the true top, and the gap of 1.5 eV is HSE06's by our DFT code. These values leave out spin–orbit coupling, which narrows the ground state's gap by 0.26 eV.", "As the Fermi level rises through the gap, the defect's charge goes from +1 to −1. (+1/−1) lies 0.91 eV above the valence-band top and 0.59 eV below the conduction-band bottom. It takes more than one electron at once (negative U), and there the charge 0 lies 0.57 eV higher by a hydrogen-like estimate.", "Counting from the valence-band top, the study from r²SCAN+rVV10's energies, in the same gap, has (+1/−1) at 0.74 eV.", "At a charge of +1, it has 1 Se at 1.50 Å, and one Zn atom has moved 0.9 Å away from it. At a charge of −1, it has 2 Zn at 1.68 Å, and 2 Zn atoms have moved 0.8 Å towards it.", "The remaining notes are on the crystal's structure and ground state.", "Another structure of this formula, one from Alexandria in space group I-42d, lies 22 meV per atom below the crystal."]}, "run_times": {"this_property": ["Our DFT code, r²SCAN single point, 2 runs (4 atoms): 5 s (144 k-points) and 7 s (450 k-points) on 4 vCPUs (AMD EPYC).", "Our DFT code, r²SCAN single point with band energies, 2 runs (4 atoms, 144 k-points): 5 s (bands at 4 k-points) and 9 s (bands at 82 k-points) on 4 vCPUs (AMD EPYC).", "Our DFT code, HSE06 single point (4 atoms, 196 k-points): 19 s on 16 vCPUs (AMD EPYC).", "Our DFT code, r²SCAN single point with band energies (4 atoms, 240 k-points, bands at 4 k-points): 5 s on 4 vCPUs (AMD EPYC).", "Our DFT code, r²SCAN DFPT Γ-point phonons, permittivity and Born charges with their ground state (4 atoms, 288 k-points, 972-point k-mesh for the density and further k-points of its own for the field's response): 25 s on 16 vCPUs (AMD EPYC).", "pydefect, finite-size charge corrections, 16 runs: 2 to 3 s each on 4 vCPUs (AMD EPYC), summing to 34 s.", "Its runs, timed or not, include those on the perfect crystal, and the semilocal search for the defect's structures."]}}